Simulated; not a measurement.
{"formula": "SrVF5", "space_group": "P2_1/c", "property": "electric field gradients and quadrupole couplings", "method": {"name": "r²SCAN+U (U = 1 eV on V)", "program": "dft", "known_error": "In our tests on 74 crystals, none a known magnet or with a U, 83 quadrupole couplings lay typically 10% from the measured ones, but small ones can be far off, and in four salts with nearly degenerate d orbitals Fe's Mössbauer splittings were mostly 1.6 to 3 times too large."}, "notes": ["The gradients are for atoms at rest. Vzz is the tensor's principal value of largest size. A coupling is the size of eQVzz/h, for the isotope's tabulated quadrupole moment Q (Stone, IAEA, INDC(NDS)-0833, 2021). A site's number counts its element's sites in the structure's order.", "The gradients are those of the magnetic state, whose order, uneven filling of the orbitals or slight distortion can give a site a gradient or an asymmetry that the structure's symmetry forbids. Where it makes a site's atoms differ, the largest is given. An NQR line leaves out the hyperfine field of that order, which would split it.", "The remaining notes are on the crystal's structure and ground state.", "In our tests on five chlorides and bromides, the gap in r²SCAN with a U was up to 1.5 eV too narrow. We have tested no fluoride, whose gap may be several eV too narrow.", "r²SCAN+U can choose the wrong magnetic order, or give one to a crystal that really has none."], "caution": "Some of these results are doubtful; see the notes after them.", "structure": {"cell": {"a": 7.061, "b": 7.251, "c": 14.702, "beta": 94.73}, "sites": [["Sr", "4e", 0.001, 0.1576, 0.138], ["Sr", "4e", 0.3087, 0.1612, 0.4156], ["V", "4e", 0.1897, 0.6846, 0.1256], ["V", "4e", 0.4934, 0.6193, 0.3369], ["F", "4e", -0.0048, 0.0099, 0.6069], ["F", "4e", 0.0284, 0.6876, 0.7059], ["F", "4e", 0.0454, 0.6742, 0.5349], ["F", "4e", 0.3032, 0.5049, 0.4059], ["F", "4e", 0.3021, 0.5538, 0.2305], ["F", "4e", 0.3135, 0.1603, 0.2438], ["F", "4e", 0.3115, 0.1946, 0.0683], ["F", "4e", 0.3477, 0.5782, 0.0417], ["F", "4e", 0.3557, 0.6623, 0.8495], ["F", "4e", 0.4029, 0.6351, 0.6485]], "relaxed_in": "r²SCAN+U (U = 1 eV on V)", "starting_structure": "a measured one from the Crystallography Open Database"}, "values": {"sites": {"Sr1": {"Vzz_1e21_V_per_m2": -3.84, "asymmetry": 0.56, "isotope": "87Sr", "quadrupole_coupling_size_MHz": 28.3, "highest_NQR_line_MHz": 4.6}, "Sr2": {"Vzz_1e21_V_per_m2": 4.18, "asymmetry": 0.83, "isotope": "87Sr", "quadrupole_coupling_size_MHz": 30.8, "highest_NQR_line_MHz": 4.84}, "V1": {"Vzz_1e21_V_per_m2": -9.05, "asymmetry": 0.09, "Vzz_axis": "towards a neighbouring F", "isotope": "51V", "quadrupole_coupling_size_MHz": 11.4, "highest_NQR_line_MHz": 2.44}, "V2": {"Vzz_1e21_V_per_m2": -8.88, "asymmetry": 0.3, "Vzz_axis": "at 71° to its shortest bond (to F)", "isotope": "51V", "quadrupole_coupling_size_MHz": 11.2, "highest_NQR_line_MHz": 2.37}, "F1": {"Vzz_1e21_V_per_m2": 5.89, "asymmetry": 0.49}, "F2": {"Vzz_1e21_V_per_m2": 4.9, "asymmetry": 0.88}, "F3": {"Vzz_1e21_V_per_m2": 5.54, "asymmetry": 0.55}, "F4": {"Vzz_1e21_V_per_m2": 5.88, "asymmetry": 0.46}, "F5": {"Vzz_1e21_V_per_m2": 7.68, "asymmetry": 0.24}, "F6": {"Vzz_1e21_V_per_m2": 5.81, "asymmetry": 0.08}, "F7": {"Vzz_1e21_V_per_m2": 6.48, "asymmetry": 0.64}, "F8": {"Vzz_1e21_V_per_m2": 5.42, "asymmetry": 0.5}, "F9": {"Vzz_1e21_V_per_m2": 6.59, "asymmetry": 0.65}, "F10": {"Vzz_1e21_V_per_m2": 9.17, "asymmetry": 0.37}}}, "ground_state": {"method": "r²SCAN+U", "program": "dft", "energy_above_hull_meV_per_atom": 0, "magnetic_order": "antiferromagnetic", "kind_of_order_is_decided_in_this_method": false}, "notes_on_the_results": {"notes": ["By Löwdin's projections, V1's d orbitals hold 3.09 electrons, and dxy + dx²−y² − (dxz + dyz)/2 − dz² is −0.74, with z along the axis of Vzz; V2's d orbitals hold 3.08 electrons, and dxy + dx²−y² − (dxz + dyz)/2 − dz² is −0.62, with z along the axis of Vzz. These counts move charge from anions to cations, so they compare only between sites with like neighbours, and to about 0.03 electron. A positive imbalance makes Vzz more positive, but uneven p orbitals, which aren't counted, often outweigh it.", "Where the asymmetry is near 1, Vzz's sign and axis say little.", "The remaining notes are on the crystal's structure and ground state.", "The magnetic order is undecided, since the lowest states are too close to rank with confidence.", "The gap depends on the order: in r²SCAN+U and on the same k-points, another state, with a net moment of 1.0 μB per formula unit, has a gap that is 0.06 eV narrower.", "The electrons with a U may settle in several states, and this is the lowest that a search found in this cell."]}, "run_times": {"this_property": ["r²SCAN+U single point with electric field gradients (56 atoms, 60 k-points, spin-polarised): 4.0 min on 16 vCPUs (AMD EPYC).", "r²SCAN+U single point (56 atoms, 60 k-points, spin-polarised): 5.2 min on 16 vCPUs (AMD EPYC).", "Together these used 2.5 vCPU-hours."]}}